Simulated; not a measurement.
{"formula": "BaSn2O3", "space_group": "C2", "property": "orbital make-up of the electronic states", "method": {"name": "r²SCAN, with Löwdin's projections of the states", "program": "our DFT code", "known_error": "In our tests on 61 crystals, our DFT code and VASP agreed within 0.05 eV on a centre and 1 point on a share nine times in ten, but another choice of orbitals often changes a share by 10 to 60% of itself, and typically moves a centre by 0.1 eV, or by 0.3 for an early metal's d and 0.7 for a metal's p."}, "notes": ["Our DFT code projects the states on free atoms' orbitals, made orthogonal by Löwdin's method, and our own script averages over energy, so counts and shares are approximate.", "A shell's centre is the mean energy of the middle 80% of its filled states, over all its element's atoms, and its marks are the means around their 10% and 90% points. Its count includes its share of the bonds, so a formally empty shell has one too.", "What a shell has below the lowest energy that is counted, as in the 2s bands of N, O and F, is left out, so its count can be short.", "Energies are from the valence-band top, and states are counted down to −12 eV, or −17 for Ba 5p and Sn 5s. A shell may have gaps between its marks, so its centre is a mean and needn't be a level. Weight in a distant band can pull a mark far out, and the centre too.", "The shares of the highest filled and the lowest empty state are means over any states that are degenerate with them. Those within 0.3 eV can differ, since a flatter band nearby can outweigh that state.", "The rest of the states lies in shells that aren't named, such as most elements' outer s, or in no orbital, as between the atoms. Most metals' empty p shells aren't projected on, so their neighbours' counts and shares take in part of that weight.", "The empty d shell of Ba is projected on for the shares, and not for the counts.", "The d shell of Ba is wide enough to take in part of the neighbours' states, so its weight in the filled states can be too high.", "These states are calculated without spin–orbit coupling, which would split Ba 5p and Sn 5p.", "The remaining notes are on the crystal's structure and ground state.", "The gap in r²SCAN is typically 20 to 30% too narrow, by our tests."], "caution": "The crystal's structure or ground state is in some doubt; see the notes after the results.", "values": {"filled_shells": {"Ba 5p": {"electrons_per_atom": 5.9, "centre_eV": -11.81, "lower_mark_eV": -12.3, "upper_mark_eV": -10.9}, "Sn 5s": {"electrons_per_atom": 1.4, "centre_eV": -4.67, "lower_mark_eV": -7.4, "upper_mark_eV": -0.5}, "Sn 5p": {"electrons_per_atom": 1.4, "centre_eV": -2.7, "lower_mark_eV": -4.7, "upper_mark_eV": -0.4}, "O 2p": {"electrons_per_atom": 5.1, "centre_eV": -3.0, "lower_mark_eV": -5.9, "upper_mark_eV": -1.5}}, "shares_within_0.3_eV_of_the_valence_band_top_percent": {"O 2p": 33, "Sn 5p": 31, "Sn 5s": 29, "Ba 5d": 4, "the rest": 3}, "shares_within_0.3_eV_of_the_conduction_band_bottom_percent": {"Sn 5p": 65, "O 2p": 9, "Ba 5d": 7, "Sn 5s": 2, "the rest": 16}, "shares_of_the_highest_filled_state_percent": {"Sn 5p": 33, "O 2p": 31, "Sn 5s": 27, "Ba 5d": 6, "the rest": 3}, "shares_of_the_lowest_empty_state_percent": {"Sn 5p": 65, "O 2p": 7, "Ba 5d": 6, "Sn 5s": 3, "the rest": 18}}, "structure": {"cell": {"a": 10.731, "b": 5.851, "c": 8.148, "beta": 92.01}, "sites": [["Ba", "2a", 0, 0, 0], ["Ba", "2b", 0, -0.0066, 0.5], ["Sn", "4c", 0.1772, 0.5013, 0.7225], ["Sn", "4c", 0.1781, 0.4699, 0.1982], ["O", "4c", 0.1396, 0.8496, 0.7587], ["O", "4c", 0.1401, 0.1289, 0.2627], ["O", "4c", 0.163, 0.3767, 0.9549]], "relaxed_in": "r²SCAN", "starting_structure": "a calculated one from the Open Quantum Materials Database"}, "ground_state": {"method": "r²SCAN", "program": "our DFT code", "energy_above_hull_meV_per_atom": 92, "magnetic_order": "none"}, "notes_on_the_results": {"notes": ["The highest energy at which Ba 5p holds most of the states is −11.40 eV, and the next band begins 3.80 eV above that.", "The remaining notes are on the crystal's structure and ground state.", "Another structure of this formula, one from OQMD in space group C2/c, lies 8 meV per atom below the crystal."]}, "run_times": {"this_property": ["Our DFT code, r²SCAN single point with density of states, 2 runs (12 atoms, 75 k-points, 847-point k-mesh for the density of states): 48 to 55 s each on 16 vCPUs (AMD EPYC).", "Of these, the runs added for the analysis of the shells (methods run: r²SCAN) used 15 vCPU-minutes.", "Of these, the runs added for the analysis of the band edges (methods run: r²SCAN) used 13 vCPU-minutes.", "A calculation may also rest on runs that weren't added for it."]}}